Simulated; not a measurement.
{"formula": "Na2AgBr2Cl", "space_group": "I4/mmm", "property": "band gap", "method": {"name": "HSE06, without phonons or spin–orbit coupling, but for the values that name the coupling", "program": "dft", "known_error": "In our tests on 80 compounds of Cu or Ag, HSE06 missed the measured gap by 0.35 eV on average, and was usually too narrow."}, "notes": ["HSE06's band edges were sought on its k-mesh, at points where the ground state's bands lie at or near their edges, and where its own levels pointed to a narrower gap. So a place that symmetry doesn't fix is usually taken from those bands, and is only rough.", "Coordinates of k are in the reciprocal axes of the conventional cell."], "structure": {"cell": {"a": 4.093, "c": 16.995}, "sites": [["Na", "4e", 0, 0, 0.3407], ["Ag", "2a", 0, 0, 0], ["Br", "4e", 0, 0, 0.164], ["Cl", "2b", 0, 0, 0.5]], "relaxed_in": "r²SCAN+rVV10", "starting_structure": "a calculated one from the Alexandria database"}, "values": {"band_gap_eV": 3.6, "gap_type": "indirect", "valence_top_at": "near k = (0.23, 0.23, 1)", "conduction_bottom_at": "Γ", "least_direct_gap_eV": 4.74, "least_direct_gap_at": "Γ", "band_gap_with_spin_orbit_eV": 3.58}, "ground_state": {"method": "r²SCAN+rVV10", "program": "dft", "energy_above_hull_meV_per_atom": 37, "band_gap_eV": 2.71, "magnetic_order": "none"}, "notes_on_the_results": {"notes": ["The gap with spin–orbit coupling is HSE06's, less the 0.02 eV that the coupling takes from the gap in r²SCAN on this structure.", "The remaining notes are on the crystal's structure and ground state.", "The crystal's relaxation began in space group Cmc2_1 with 12 atoms in the primitive cell, and ended within 0.03 Å of the higher symmetry of space group I4/mmm."]}, "run_times": {"this_property": ["HSE06 single point with band energies (6 atoms, 64 k-points, bands at 3 k-points): 16 s on 16 vCPUs (Intel Xeon).", "r²SCAN single point, 2 runs (6 atoms): 7 s (64 k-points) and 7 s (243 k-points) on 4 vCPUs (Intel Xeon).", "r²SCAN single point with band energies, 5 runs (6 atoms, 64 k-points): from 4 s (bands at 11 k-points) to 7 s (bands at 15 k-points) on 4 vCPUs (Intel Xeon), summing to 28 s.", "r²SCAN+SOC single point with band energies (6 atoms, 64 k-points, with a search for the band edges over many further k-points): 5 s on 16 vCPUs (Intel Xeon).", "Together these used 8.4 vCPU-minutes.", "Of these, the runs added for a study of the band edges with spin–orbit coupling (methods run: r²SCAN, r²SCAN+SOC) used 4.1 vCPU-minutes.", "A calculation may also rest on runs that weren't added for it."]}}